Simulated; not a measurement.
{"formula": "MoTe2", "space_group": "P-6m2", "property": "large polarons", "method": {"name": "r²SCAN+rVV10, by Fröhlich's model and Feynman's solution of it, from the band masses, the Born charges and the vibrations at Γ, with the response to a field in r²SCAN", "program": "dft", "known_error": "In our tests on six simple semiconductors and halides, the electrons' coupling lay within 20% of the value that follows from measurements in five (listed by Devreese, arXiv:cond-mat/0004497) and was half of it in CuCl (whose measured phonon we took from memory), and holes, edges of d or f bands and compounds of Pb, Bi or Po weren't tested."}, "notes": ["Spin–orbit coupling is left out. Where an edge is made of the levels of Te, other than s levels, it can change that carrier's mass severalfold, and the other values change with the mass.", "Masses are in electron masses, at the polar phonons' energy from each band edge, and α is the Fröhlich coupling. The model leaves out short-range forces, which can trap a carrier whatever its α.", "Here k is in the reciprocal vectors of the cell that is given.", "The remaining notes are on the crystal's structure and ground state.", "Without spin–orbit coupling, a narrow gap in r²SCAN+rVV10 of a compound of Sb, Te, Hg or Tl can be too wide as well as too narrow."], "caution": "Some of these results are doubtful; see the notes after them.", "structure": {"cell": {"a": 3.54, "c": 22.015}, "sites": [["Mo", "1a", 0, 0, 0], ["Mo", "2h", "1/3", "2/3", 0.3222], ["Te", "2g", 0, 0, 0.2406], ["Te", "2g", 0, 0, 0.4037], ["Te", "2h", "1/3", "2/3", 0.0815]], "relaxed_in": "r²SCAN+rVV10", "starting_structure": "a calculated one from the Alexandria database"}, "values": {"electron_frohlich_coupling": 0.071, "electron_polaron_binding_meV": 2.2, "electron_polaron_mass_m_e": 0.57, "hole_frohlich_coupling": null, "hole_polaron_binding_meV": null, "hole_polaron_mass_m_e": null, "mean_longitudinal_polar_phonon_meV": 31}, "ground_state": {"method": "r²SCAN+rVV10", "program": "dft", "energy_above_hull_meV_per_atom": 11, "magnetic_order": "none"}, "notes_on_the_results": {"notes": ["ε∞ is 14.43 and ε₀ is 15.5, and 1/ε∞ − 1/ε₀, as a mean over directions, is 0.00448. The longitudinal polar modes that screen most lie between 30 and 36 meV.", "Electrons, at a point near k = (0.2, 0.2, 0): the conductivity mass is 0.56, and α uses ⟨√m⟩² = 0.58. Summed over the polar modes, α is 0.07, and with a mean phonon of 31 meV the length √(ħ/2mω) is 14.6 Å. The polaron is bound by 2.2 meV, and its mass is 0.57. Another valley at K, 0.11 eV further from the gap, is left out.", "Holes, at A: the conductivity mass is 0.33, and α uses ⟨√m⟩² = 2.6. Summed over the polar modes, α is 0.15, and with a mean phonon of 31 meV the length √(ħ/2mω) is 6.8 Å. The polaron is bound by 4.7 meV, and its mass is 0.33. With the band's anisotropy, the coupling is taken to add to the polaron's mass as α = 0.05 would in a round band. By direction and band, the masses run from about 1.5 to 33 or more, so one mass stands for them only roughly. None of these numbers for the holes counts as a value, since in some directions their band turns back short of the energy at which its mass is fitted, which can make the conductivity mass several times too light, and since in r²SCAN+rVV10 another valley at H, or a flat stretch of the band, lies within 0.05 eV of their edge, and the model leaves that out.", "The lowest vibration at Γ, at 7 cm⁻¹, is too near zero to tell whether the crystal would distort.", "In this method a strain lowers the structure's energy, so it is mechanically unstable, and these values are for it undistorted.", "With so narrow a calculated gap, ε∞ and a light band's mass can be far off, and the polarons' values with them.", "The remaining notes are on the crystal's structure and ground state.", "The crystal lies 11 meV per atom above another structure of this formula, a measured one (COD 9009147) in space group P6_3/mmc."]}, "run_times": {"this_property": ["r²SCAN+rVV10 finite-difference Γ-point phonons with their ground state (9 atoms, 162 k-points): 72 s on 16 vCPUs (AMD EPYC).", "r²SCAN DFPT permittivity and Born charges with their ground state (9 atoms, 162 k-points, further k-points of its own for the field's response): 23 s on 16 vCPUs (AMD EPYC).", "r²SCAN+rVV10 single point with band energies (9 atoms, 162 k-points, bands at 99 k-points): 16 s on 16 vCPUs (AMD EPYC).", "r²SCAN+rVV10 single point with band energies, 7 runs (9 atoms, 162 k-points): from 16 s (bands at 3 k-points) to 39 s (bands at 9 k-points) on 4 vCPUs, summing to 2.6 min.", "Together these used 40 vCPU-minutes."]}}